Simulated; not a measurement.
{"formula": "W4Mn", "space_group": "I4/m", "property": "magnetic moments under pressure", "method": {"name": "r²SCAN, from cells of slightly less and more volume with the shape and atoms relaxed, at 0 K", "program": "dft", "known_error": "In our tests of r²SCAN on three strongly magnetic metals, the net moment's fall with pressure was within 12% of the measured one in two of them, but three times too small in YFe₂, and in 29 crystals whose d ln m/d ln V was 1 or more, another meta-GGA found no magnetic order in half, and typically differed by a factor of two in the rest."}, "notes": ["The values leave out spin–orbit coupling.", "The remaining notes are on the crystal's structure and ground state.", "r²SCAN can give a metal moments that are too large, or that the real one lacks, and can choose the wrong order."], "values": {"log_moment_slope_with_log_volume": 2.3, "hydrostatic_bulk_modulus_GPa": 250}, "structure": {"cell": {"a": 6.965, "c": 3.164}, "sites": [["W", "8h", 0.1994, 0.3963, 0], ["Mn", "2a", 0, 0, 0]], "relaxed_in": "r²SCAN", "starting_structure": "a calculated one from the Alexandria database"}, "ground_state": {"method": "r²SCAN", "program": "dft", "energy_above_hull_meV_per_atom": 136, "magnetic_order": "antiferromagnetic"}, "notes_on_the_results": {"notes": ["With 2% less and more volume (steps of 0.02 in ln V), and the shape and atoms relaxed, in the same magnetic order, the pressure changes by +5.24 and −4.77 GPa, which is a bulk modulus of 250 GPa. Each 1% of volume changes a by 0.34% and c by 0.32%.", "The integral of the spin density's size, which is 0.83 μB per atom, changes by −4.70% when squeezed and by +4.49% when stretched, so d ln m/d ln V is 2.30."]}, "run_times": {"this_property": ["r²SCAN relaxation in a fixed cell, 5 runs (10 atoms, 550 k-points, spin-polarised): from 12 s (3 steps) to 45 s (2 steps) on 16 vCPUs, summing to 2.0 min."]}}